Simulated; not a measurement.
{"formula": "Re3B", "space_group": "Cmcm", "property": "the elastic constants, and the bulk, shear and Young's moduli", "method": {"name": "small strains, starting from the crystal as relaxed in optB86b-vdW", "program": "VASP 6.6.1", "run_in": "optB86b-vdW", "as_run": ["VASP strained the relaxed crystal, in optB86b-vdW."], "by_quantity": ["elastic constant C₁₁, elastic constant C₁₂, elastic constant C₁₃, elastic constant C₃₃, elastic constant C₄₄, elastic constant C₆₆: optB86b-vdW; from a calculation that gave no moduli"], "in_general": "The cell is strained slightly along each independent direction, its atoms are relaxed, and the elastic constants are read from the stresses, in the ground state's own method and magnetic order. The moduli are Hill's means for a dense polycrystal at 0 K. They say how a perfect crystal gives at first, and nothing of when it yields or breaks. Our DFT code, VASP or ABINIT gives the forces and stresses, and our own scripts fit the constants to them. Outside our DFT code they also relax the atoms, and they correct VASP's stress for its cutoff.", "caveats": ["This is the usual orthorhombic Re₃B. A monoclinic form has been made under high pressure, of which we have no coordinates."]}, "notes": ["VASP strained the relaxed crystal, in optB86b-vdW."], "caution": "Some of these results are doubtful; see the notes after them.", "values": {"bulk_modulus_in_GPa": null, "shear_modulus_in_GPa": null, "Young's_modulus_in_GPa": null}, "structure": {"cell": {"a": 2.896, "b": 9.378, "c": 7.308}, "sites": [["Re", "4c", 0, 0.0752, 0.25], ["Re", "8f", 0, 0.3671, 0.0649], ["B", "4c", 0, 0.7544, 0.25]], "relaxed_in": "optB86b-vdW", "starting_structure": "a measured one from the Crystallography Open Database"}, "notes_on_the_results": {"notes": ["Elastic constants in GPa (atoms relaxed under strains of about 2%, x along a and y in the plane of a and b): C₁₁ = 599, C₁₂ = 273, C₁₃ = 268, C₂₂ = 593, C₂₃ = 284, C₃₃ = 564, C₄₄ = −51.5, C₅₅ = 248, C₆₆ = 235.", "The crystal is mechanically unstable, and has no moduli: the strain ε₄ lowers its energy.", "A strain moves atoms by up to 0.10 Å, so a constant may depend on the strain's size."], "on_the_method": {"caveats": ["The crystal is mechanically unstable, and has no moduli: the strain ε₄ lowers its energy."]}}, "run_times": {"this_calculation": ["The learned potential PET-OMat, finite-difference Hessian to precondition DFT's relaxation, 7 runs (8 atoms): 7 to 10 s each on 4 vCPUs, summing to 62 s.", "VASP, optB86b-vdW relaxation in a fixed cell for the elastic constants, 7 runs (8 atoms, 5,290 k-points): from 22 min (3 steps) to 5.6 h (5 steps) on 16 vCPUs, summing to 13 h.", "VASP, optB86b-vdW single point for the elastic constants (8 atoms, 5,290 k-points): 17 min on 16 vCPUs (AMD EPYC).", "Together these used 211 vCPU-hours."]}}